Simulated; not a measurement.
{"formula": "Y6GaAl2", "space_group": "Immm", "property": "Bader charges", "method": {"name": "r²SCAN, with Bader's analysis of the density", "program": "our DFT code", "known_error": "In our tests on over 100 crystals, our DFT code's and VASP's mean charges of an element differed by 0.01 e in the median, and by about 0.3 e at most, in perchlorates, where our DFT code's match a calculation with all the electrons."}, "notes": ["Sites are numbered by element in the order of the structure's list, and are given only where an element's atoms differ by 0.05 e or more.", "A Bader charge is not an oxidation state: in a salt it's usually smaller, and in an alloy it also counts how the atoms share the space.", "Our own script averages the atoms' charges, and gives any maximum of the density on a bond between two like atoms of a non-metal or metalloid to those atoms.", "Electrons between the atoms, as in an electride, count as an atom's unless the density has a maximum there."], "structure": {"cell": {"a": 9.679, "b": 9.836, "c": 10.455}, "sites": [["Y", "8l", 0, 0.2917, 0.3239], ["Y", "8m", 0.1951, 0, 0.2469], ["Y", "8n", 0.1762, 0.2654, 0], ["Ga", "2a", 0, 0, 0], ["Ga", "2c", 0.5, 0.5, 0], ["Al", "4e", 0.357, 0, 0], ["Al", "4j", 0.5, 0, 0.3778]], "relaxed_in": "r²SCAN", "starting_structure": "a calculated one from the Alexandria database"}, "values": {"mean_charges_e": {"Y": 1.08, "Ga": -2.42, "Al": -2.04}, "charges_of_unlike_sites_e": {"Y1": 1.17, "Y2": 0.85, "Y3": 1.23, "Ga1": -2.31, "Ga2": -2.53, "Al1": -2.0, "Al2": -2.08}, "mean_basin_volumes_Å3": {"Y": 23.0, "Ga": 42.8, "Al": 34.0}}, "ground_state": {"method": "r²SCAN", "program": "our DFT code", "energy_above_hull_meV_per_atom": 43, "magnetic_order": "none"}, "run_times": {"this_property": ["Our DFT code, r²SCAN single point with Bader charges (18 atoms, 192 k-points): 22 s on 16 vCPUs (AMD EPYC)."]}}